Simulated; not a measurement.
{"formula": "Ag2OF2", "space_group": "C2/m", "property": "Bader charges", "method": {"name": "r²SCAN, with Bader's analysis of the density", "program": "our DFT code", "known_error": "In our tests on over 100 crystals, our DFT code's and VASP's mean charges of an element differed by 0.01 e in the median, and by about 0.3 e at most, in perchlorates, where our DFT code's match a calculation with all the electrons."}, "notes": ["Sites are numbered by element in the order of the structure's list, and are given only where an element's atoms differ by 0.05 e or more.", "A Bader charge is not an oxidation state: in a salt it's usually smaller, and in an alloy it also counts how the atoms share the space.", "Our own script averages the atoms' charges, and gives any maximum of the density on a bond between two like atoms of a non-metal or metalloid to those atoms.", "The remaining notes are on the crystal's structure and ground state.", "Where the moments lie on non-metals, the gap in r²SCAN can be far narrower than a hybrid functional's.", "r²SCAN can choose the wrong magnetic order, or give one to a crystal that really has none."], "values": {"mean_charges_e": {"Ag": 0.82, "O": -0.15, "F": -0.74}, "charges_of_unlike_sites_e": {"Ag1": 0.86, "Ag2": 0.77}, "mean_basin_volumes_Å3": {"Ag": 17.9, "O": 13.4, "F": 13.4}}, "structure": {"cell": {"a": 14.534, "b": 3.359, "c": 6.675, "beta": 107.65}, "sites": [["Ag", "4i", 0.1457, 0, 0.3418], ["Ag", "4i", 0.1722, 0, 0.864], ["O", "4i", 0.0021, 0, 0.5951], ["F", "4i", 0.3143, 0, 0.3796], ["F", "4i", 0.3621, 0, 0.9173]], "relaxed_in": "r²SCAN", "starting_structure": "a calculated one from the Alexandria database"}, "ground_state": {"method": "r²SCAN", "program": "our DFT code", "energy_above_hull_meV_per_atom": 63, "magnetic_order": "antiferromagnetic"}, "notes_on_the_results": {"notes": ["The basins leave out 2% of the cell, where the density is under 0.001 electrons per bohr³.", "The remaining notes are on the crystal's structure and ground state.", "The crystal's relaxation began in space group P-1 with 10 atoms in the primitive cell, and ended within 0.03 Å of the higher symmetry of space group C2/m."]}, "run_times": {"this_property": ["Our DFT code, r²SCAN single point with Bader charges (20 atoms, 150 k-points, spin-polarised): 83 s on 16 vCPUs (AMD EPYC)."]}}